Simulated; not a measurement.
{"formula": "VCrRuSi", "space_group": "F-43m", "property": "magnetic ground state among collinear orders", "method": {"name": "r²SCAN", "program": "dft", "known_error": "On metals of V to Ni other than oxides and halides in our tests, it told rightly whether a magnet has a net moment or is an antiferromagnet in 82 of 96, made strong magnets' net moments 14% too large on average, and gave moments to 13 of 22 that have no magnetic order. Its competing phases and elements may have used any of our builds. Put on one zero, their energies agreed within 0.13 meV per atom in nine of ten, but about one magnetic run in fifty ended in another state."}, "notes": ["The moments are spins alone, and a site's is that within a sphere whose radius is about 0.4 of its atom's shortest bond.", "r²SCAN puts the magnetic metals Cr, Fe and Co too low in energy beside many of their compounds, so one that has been made can seem unstable, most of all where that element is among its competing phases.", "r²SCAN can give a metal moments that are too large, or that the real one lacks, and can choose the wrong order."], "caution": "Some of these results are doubtful; see the notes after them.", "structure": {"cell": {"a": 5.845}, "sites": [["V", "4a", 0, 0, 0], ["Cr", "4c", 0.25, 0.25, 0.25], ["Ru", "4d", 0.75, 0.75, 0.75], ["Si", "4b", 0.5, 0.5, 0.5]], "relaxed_in": "r²SCAN", "starting_structure": "a calculated one from the Open Quantum Materials Database"}, "values": {"magnetic_order": "ferrimagnetic", "kind_of_order_is_decided_in_this_method": true, "net_moment_μB_per_formula_unit": 1.0, "magnetisation_T": 0.23, "site_moments_μB": {"V": -0.78, "Cr": 1.55, "Ru": 0.2}, "spin_polarisation_at_fermi_level_percent": -99, "whole_band_gap_of_the_insulating_spin_eV": 0.15, "list_of_orders": [{"order": "the ground state's order (spins opposed in all of the Cr–V pairs at 2.53 Å and none of the Cr–Cr pairs at 4.13 Å)", "energy_meV_per_magnetic_atom": 0}, {"order": "spins opposed in 2/3 of the Cr–Cr pairs at 4.13 Å (no moment on V and 1.1 μB on Cr)", "energy_meV_per_magnetic_atom": 69}, {"order": "spins opposed in 3/4 of the Cr–V pairs at 2.53 Å and half of the Cr–Cr pairs at 4.13 Å (0.3 μB on V and 1.0 μB on Cr)", "energy_meV_per_magnetic_atom": 74}]}, "ground_state": {"method": "r²SCAN", "program": "dft", "energy_above_hull_meV_per_atom": 34}, "notes_on_the_results": {"notes": ["By their coarse meshes of k-points, the list's energies can be several meV off.", "The polarisation is averaged over about 0.1 eV, and is negative since it favours the minority spin.", "Spins are opposed in all of the Cr–V pairs at 2.53 Å.", "This is the lowest state found from 14 collinear starts. The list's distances and energies, per V or Cr atom, are from rougher runs with fewer k-points, on the structure relaxed from parallel spins. Some spins of a parallel start turned over by themselves, so there is no relaxed parallel state to compare with. The list leaves out the state without moments, which lies at +85.", "It is a half-metal, with its gap in the majority spin."]}}